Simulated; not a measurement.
{"formula": "SrCu2F11", "space_group": "I4/mcm", "property": "orbital make-up of the electronic states", "method": {"name": "r²SCAN, with Löwdin's projections of the states", "program": "our DFT code", "known_error": "In our tests on 61 crystals, our DFT code and VASP agreed within 0.05 eV on a centre and 1 point on a share nine times in ten, but another choice of orbitals often changes a share by 10 to 60% of itself, and typically moves a centre by 0.1 eV, or by 0.3 for an early metal's d and 0.7 for a metal's p."}, "notes": ["Our DFT code projects the states on free atoms' orbitals, made orthogonal by Löwdin's method, and our own script averages over energy, so counts and shares are approximate.", "A shell's centre is the mean energy of the middle 80% of its filled states, over all its element's atoms, and its marks are the means around their 10% and 90% points. Its count includes its share of the bonds, so a formally empty shell has one too.", "What a shell has below the lowest energy that is counted, as in the 2s bands of N, O and F, is left out, so its count can be short.", "Energies are from the valence-band top, and states are counted down to −12 eV. A shell may have gaps between its marks, so its centre is a mean and needn't be a level. Weight in a distant band can pull a mark far out, and the centre too.", "The shares of the highest filled and the lowest empty state are means over any states that are degenerate with them. Those within 0.3 eV can differ, since a flatter band nearby can outweigh that state.", "The rest of the states lies in shells that aren't named, such as most elements' outer s, or in no orbital, as between the atoms. Most metals' empty p shells aren't projected on, so their neighbours' counts and shares take in part of that weight.", "The empty d shell of Sr is projected on for the shares, and not for the counts.", "The d shell of Sr is wide enough to take in part of the neighbours' states, so its weight in the filled states can be too high.", "The remaining notes are on the crystal's structure and ground state.", "DFT overbinds the F₃⁻ ion. In our test of the free ion, F⁻ and F₂ bind by 1.03 eV in CCSD(T), but by 1.76 in r²SCAN and 1.24 in HSE06. So a crystal that holds it can seem more stable than it is, by about that difference for each ion. In our tests on three salts of Br₃⁻ and I₃⁻, which are measured from the solid halogens, r²SCAN and HSE06 differed by under 0.1 eV, against 0.6 to 0.7 for those of F₃⁻.", "r²SCAN can choose the wrong magnetic order, or give one to a crystal that really has none."], "caution": "The crystal's structure or ground state is in some doubt; see the notes after the results.", "values": {"filled_shells": {"Cu 3d": {"electrons_per_atom": 8.6, "centre_eV": -3.26, "lower_mark_eV": -5.0, "upper_mark_eV": -0.5}, "F 2p": {"electrons_per_atom": 5.5, "centre_eV": -1.62, "lower_mark_eV": -4.4, "upper_mark_eV": -0.2}}, "shares_within_0.3_eV_of_the_valence_band_top_percent": {"F 2p": 87, "Cu 3d": 12, "the rest": 1}, "shares_within_0.3_eV_of_the_conduction_band_bottom_percent": {"F 2p": 57, "Cu 3d": 39, "the rest": 3}, "shares_of_the_highest_filled_state_percent": {"F 2p": 72, "Cu 3d": 26, "the rest": 2}, "shares_of_the_lowest_empty_state_percent": {"F 2p": 57, "Cu 3d": 40, "the rest": 3}}, "structure": {"cell": {"a": 8.954, "c": 10.492}, "sites": [["Sr", "4a", 0, 0, 0.25], ["Cu", "8h", 0.2057, 0.7057, 0], ["F", "4d", 0, 0.5, 0], ["F", "8h", 0.3579, 0.8579, 0], ["F", "32m", 0.101, 0.2054, 0.382]], "relaxed_in": "r²SCAN", "starting_structure": "a calculated one from the Alexandria database"}, "ground_state": {"method": "r²SCAN", "program": "our DFT code", "energy_above_hull_meV_per_atom": 115, "magnetic_order": "antiferromagnetic"}, "notes_on_the_results": {"notes": ["The remaining notes are on the crystal's structure and ground state.", "Without a U, the gap in r²SCAN of a compound with moments on an open d shell can be several times too narrow."]}, "run_times": {"this_property": ["Our DFT code, r²SCAN single point with density of states, 2 runs (28 atoms, 4×4×4 k-mesh, 9×9×9 k-mesh for the density of states, spin-polarised): 1.8 to 2.0 min each on 16 vCPUs (AMD EPYC).", "Of these, the runs added for the analysis of the shells (methods run: r²SCAN) used 32 vCPU-minutes.", "Of these, the runs added for the analysis of the band edges (methods run: r²SCAN) used 29 vCPU-minutes.", "A calculation may also rest on runs that weren't added for it."]}}